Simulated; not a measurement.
{"film": "Ru", "face": "Ru(0001)", "precursor": "Ru(MeCp)2", "co_reactants": ["O2", "H2"], "abbreviations": {"MeCpH": "1-methylcyclopentadiene, C6H8", "MeCp": "methylcyclopentadienyl, C6H7"}, "about": "A calculated cycle of thermal atomic layer deposition (ALD), in growth on one face of the film itself, so it says nothing of nucleation on another material. Its values are calculated, and use a measurement only where they say so. The precursor and the process may never have been tried, and volatility wasn't calculated. * marks an adsorbed species, (g) a gas and (s) a solid. Formulas show which atoms are joined, and no multiple bonds.", "caveat": "In rev-vdW-DF2's tests of this slab with Cl, CO and an adatom, a finer k-mesh than the energies' moved an energy of adsorption by up to 0.01 eV (0.5%), a wider cell (where the site was the same) by 0.01 eV (0.6%), and more held layers by 0.07 eV (3.3%), where the percentages are of those energies' mean size.", "series": ["Thermal ALD on Ru(0001) with O2 and then H2, in which the metal's precursor changes", "Thermal ALD on Ru(0001) from Ru(MeCp)2, in which the co-reactant changes", "Thermal ALD from Ru(MeCp)2 and O2 and then H2, in which the film or its face changes"], "conditions": "Ru(MeCp)2 at 10 Pa for 2 s, then O2 at 100 Pa for 10 s, then H2 at 100 Pa for 10 s, each followed by 5 s in vacuum.", "method": {"slab": "The slab was cut from the crystal at rev-vdW-DF2's lattice (a = 2.711, c = 4.276 Å), and is 6.4 Å thick, with its lowest 50% of atoms held.", "dft": "Plane-wave PAW DFT in our DFT code. Each adsorbed fragment and each step was calculated alone on a slab about 11 to 14 Å wide. Learned potentials proposed poses and paths, and rev-vdW-DF2 gave the structures and the adsorbates' harmonic vibrations. r²SCAN+rVV10, optB88-vdW and RPBE are single points on those. optB88-vdW is close kin to rev-vdW-DF2, so their agreement shows little. RPBE has no dispersion, and can leave a molecule unbound on those structures, which acts as a false barrier to its landing, so its kinetics means little for bulky precursors.", "network": "The steps were listed by rule: the loss of each ligand, the scissions of small fragments, chosen transfers of H and of ligands, and the ways to volatile products. A step outside that list may be faster. A metal complex or silane that any of our cycles doses is taken only in the pose in which it lands, even where a step makes it on the face. Some have a form that is lower by 0.2 to about 2 eV, so such a step can be far too slow. A larger ligand breaks down only by the one or two routes that a rough search with the learned potential PET-MAD found easiest, and takes H in one order. That choice matters: for one Ru precursor, adding other cycles' carbon fragments cut the growth 7 to 600 times, and the precursor's own deposition thousands of times.", "rates": "Harmonic transition-state theory, on the adsorbates' own modes less a saddle's lowest, with those under 50 cm⁻¹ raised to that, and ideal gases with their full entropy. There's no tunnelling, and equivalent paths count once. Diffusion and a molecule's landing in its adsorbed state are assumed to have no barrier. An atom joins or leaves a solid, with no barrier, as a bare adatom. On a flat face a lone one usually lies well above the solid, so the last ligand may leave more easily at a real step or island. A metal atom can also do so with one of the face's O, as at a kink, and in a further run with one halogen. Either can give etching, which may or may not be real. Where DFT's layers of a compound film's own elements, or of Al or Zn, gather into islands, atoms also pass straight between those and the solids, which can speed etching as well as growth, though a step's values are a lone adatom's. Other atoms first have to leave theirs.", "simulation": "Our own mean-field rate equations, with 15 sites a nm² and nothing fitted to measurements, ran from the clean face for up to 100 cycles. Residues can go on building up for thousands, so even a growth that isn't marked as still changing may later fall, or stop. By-products never return, one with a metal, Si or B but no C or H leaves no faster than its vapour pressure in that functional allows (where it isn't also a reactant, and the calculated solids and 100 Pa of O2 can make it up; RPBE's is often many powers of ten above the others', and can give false etching), and the face keeps its structure. In a cycle, residues stay on top and block the face, and a solid that their chemical potentials favour is only noted. The precursor was also run by itself, on the steps that all its cycles on this face share, and once more with its metal's carbides, nitrides, oxides and phosphides free to grow and one atomic layer of the film within reach. Any carbon of its own can also become graphite, with no barrier, in a third such run, and in no other. In those three its own O, and its N except on a nitride, are crowded as its other fragments are. No other solid has a surface of its own, so the model can miss the growth of an oxide that ends a real window. The cycles ended sooner only where they repeated exactly, or were very slow to integrate. Any others are marked as still changing if their deposit varied by over 5% plus 0.005 atoms a nm² in the last 30, unless they swing. A swing's mean can depend on the time steps. Bare foreign adatoms that are under 1e-20 a site name no solid, unless the face also holds islands of them, or bare carbon chains.", "crowding": "A fragment's binding weakens as in DFT's layers of it, or of one with the same two or more atoms other than H, and steeply beyond the densest, which a small cell can make too sharp for a large ligand. Any other, and NH3, is raised by the layer's spreading pressure times its van der Waals footprint, and if it's volatile by at most its binding. Any attraction in DFT's layers is left out, unless single atoms gather into islands. A gas with a calculated vapour pressure counts as volatile above 1e-4 Pa, a sharp switch that can itself start or stop the growth. Only this cycle's own layers lend their curves, so another cycle on this face may crowd the same fragment differently. A molecule that may lie on top of the layer takes almost no room, so one that evaporates slowly can pile up past a layer. A metal complex's saddle is raised as its reactants are, and any other by the mean of its two sides. There are no hydrogen bonds between unlike species, so NH3 and H2O are hindered too much. In 5678 of our rev-vdW-DF2 calculations of a fragment or a saddle in a layer of another, made after this rule was chosen, the mean rise was 0.52 eV, and 0.80 eV by this rule, whose mean error was 0.50 eV (77% of the rises' mean size). 40% of those layers were of O, CO, Cl or F, and 75% on pure metals. A full layer can jam, since a step's products need their whole size in it, which can give a false lack of growth. Growth can be very sensitive to those sizes: making one residue 7% smaller cut one cycle's a hundredfold, and giving fragments that differ only in H their own sizes, in place of one, moved some onsets by over 200 K, in several functionals alike. The model also assumes that H crowds only H, that bare metal atoms crowd only each other, that a co-reactant's own O, N, halogen, Si, B, Al or Zn species crowd only each other (but for O beside a halide or oxide precursor), and that all the rest crowd each other. In DFT's layers those groups do crowd each other. The assumption stands in for a real layer's defects and for reactions on top of it, so the groups' amounts can add up to more than a real face holds. One further run has a single group. Where a layer was calculated in two cells, and its lone fragment binds more strongly in the wider one than in the narrower, that gain is left out, as is any smaller repulsion."}, "checks_against_measurements": ["This model missed our pass mark against published processes (70% of each outcome right, and temperatures within 50 K, better than guessing their median and 75% in order). So did an earlier version, whose cases guided its changes. It ran at its own doses, on flat faces, and is fitted to no case, but wasn't built blind to any. Growth counted, self-limited or not, at any temperature that the paper tried, unless one foreign solid stayed favoured. The figures are rev-vdW-DF2's. Its new cases are too few for a pass. Of 6 processes that grew the metal, it grew it in 3, but all of those are just old cases with one more dose. In 6 that grew an oxide or a nitride, it grew no metal, but nothing else either. For 7 precursors, its temperatures of decomposition were a mean 219 K from the published ones (42% of the absolute temperature; +162 K with its sign), or 120 K (23%; +40 K) if their carbon can become graphite, against 85 K for guessing their median. Many of the published ones are only upper bounds, and one is disputed. On the old cases, which are no test of the changes, it grew the metal in 19 of the 24 that did (RPBE in 4, and rev-vdW-DF2 in 2 if every adsorbate crowds every other), and wrongly in 3 of the 11 that didn't. It was off by 78 K (16%; +58 K) in 18 lowest reported temperatures of growth, against 47 K for guessing, and by 267 K (50%; +255 K) in 8 of decomposition, or 126 K (24%; +37 K) with graphite, against 86 K. Temperatures outside 50 to 650 °C count as those ends, and without graphite 9 of the 15 precursors didn't decompose below 650 °C. Most of the processes that grew the metal burn the ligands of Ru, Rh or Ir, and none confirms the model's growth from a chloride, or of a silicide or an aluminide.", "Against the tabulated enthalpies of 26 whole reactions of 12 precursors (halides, carbonyls and RuO₄), for each molecule of precursor, the mean absolute error was 1.57 eV (47% of the mean size) in rev-vdW-DF2, 1.59 (47%) in r²SCAN+rVV10, 1.94 (57%) in optB88-vdW and 1.76 (52%) in RPBE. Every one was too far uphill in every method, so the methods' spread doesn't show this error. VASP repeated three of them in all but RPBE, and was a further 0.05 to 0.36 eV uphill (2% to 13% of the error). In rev-vdW-DF2, 93 differences between them of over 0.3 eV (5.1 on average) were 15% off, and 95% had the right sign. So rev-vdW-DF2 missed our pass mark (0.5 eV and 15%). For 3 that burn two precursors' ligands, the mean absolute error was 5.53 eV (8.9% of the mean size) in rev-vdW-DF2, 4.46 (7.1%) in r²SCAN+rVV10, 5.67 (9.1%) in optB88-vdW and 4.88 (7.8%) in RPBE. So rev-vdW-DF2 missed our pass mark (the same).", "Against 15 barriers of small molecules on Ru, Rh, Ir and NiAl, derived from measurements (three are those of functionals that match molecular beams, one of them RPBE), the mean absolute error was 0.41 eV (46% of the mean size) in rev-vdW-DF2, 0.50 (55%) in r²SCAN+rVV10, 0.35 (39%) in optB88-vdW and 0.16 (18%) in RPBE. On average rev-vdW-DF2 put the 7 from the gas 0.56 eV (77%) too low, the 5 splittings on the surface 0.29 eV (31%) too low and the 3 recombinations 0.28 eV (22%) too high. In rev-vdW-DF2, 29 differences between them of over 0.2 eV (0.87 on average) were 58% off, and 86% had the right sign. So rev-vdW-DF2 missed our pass mark (0.2 eV and 25%, with differences under 50% off and 85% right in sign). RPBE met it. Trends between faces are barely tested. No measured case had a halogen, a precursor or a large ligand, or was on Mo or a silicide.", "Against 9 binding energies of H, O and small molecules on Ru, Rh and Ir, derived from measurements, the mean absolute error was 0.33 eV (29% of the mean size) in rev-vdW-DF2, 0.49 (43%) in r²SCAN+rVV10, 0.33 (29%) in optB88-vdW and 0.29 (25%) in RPBE. In rev-vdW-DF2, all of them were too strong. RPBE's error is mostly that of NH₃ and two alkanes, which it binds too weakly or not at all. In rev-vdW-DF2, 7 differences between them of over 0.2 eV (0.61 on average) were 25% off, and 100% had the right sign. So rev-vdW-DF2 missed our pass mark (0.2 eV and 25%, with differences under 50% off and 85% right in sign). Trends between faces are barely tested. No measured case had a halogen, a precursor or a large ligand, or was on Mo or a compound."], "this_network": {"fragments": 84, "steps": {"with a saddle": 138, "with no saddle on their lowest proposed path": 4, "with an estimated top": 4}, "layers": 11}, "how_steps_are_given": "Each functional's list is the reaction energy and the barrier (electronic, in eV), and log10 of the rate constant per second at 200, 300 and 400 °C. All are for the bare face, and count from reactants that lie apart, so crowding changes them. A rate is the constant times each reactant's coverage, and a landing's is for one site at its dose's pressure. The bonds and the prefactor are rev-vdW-DF2's, and the prefactor goes with the electronic barrier at 300 °C. The lists of fastest steps rank only scissions, chosen transfers and desorption, and not additions or most other reverse steps, which may be faster.", "cycle": {"simulation": "rev-vdW-DF2's at 300 °C", "outcome": "self-limited growth", "its last cycle's balance for each Ru atom, to two figures, without traces but with side reactions, which an endless supply of gas can make huge": "Ru(MeCp)2(g) + 1.4 H2(g) + 16 O2(g) → Ru(s) + 12 CO2(g) + 8.4 H2O(g)", "route": "One closed route along that cycle's net flows, for one unit of Ru. Others run beside it, so its net reaction needn't be the balance. On balance this route takes up no H2.", "net": {"reaction": "Ru(MeCp)2(g) + 31/2 O2(g) → Ru(s) + 12 CO2(g) + 7 H2O(g)", "electronic energy, and free energy at 200, 300 and 400 °C with each gas at 1 bar, in eV": {"rev-vdW-DF2": [-64.26, -65.25, -65.54, -65.85], "r²SCAN+rVV10": [-63.55, -64.54, -64.84, -65.14], "optB88-vdW": [-64.35, -65.34, -65.64, -65.94], "RPBE": [-63.28, -64.27, -64.56, -64.87]}, "agreement": "The functionals agree on the sign at 300 °C, where they differ by up to 1.08 eV, or 2% of its mean size.", "by_other_methods": {"about": "Enthalpy at 298 K, partly from measurement. The gases and the solid's free atoms are in each method, in Gaussians, with rev-vdW-DF2's vibrations. The atoms condense by their elements' measured enthalpies of sublimation (CRC Handbook, 2000), and a compound forms from its elements in rev-vdW-DF2. It has no spin–orbit coupling, whose lowering of a heavy atom would put deposition further downhill. No rate or simulation uses it. Against the tabulated enthalpies of 12 reductions of gaseous halides and oxides by H₂, the mean absolute error was 0.46 eV (20% of the mean size) in ωB97M-V, 0.55 (23%) in ωB97M(2) and 0.35 (15%) in CCSD(T). So ωB97M-V missed our pass mark (0.5 eV and 15%). On the 26 reactions by which the slabs' methods were checked, the mean absolute error was 0.72 eV (21% of the mean size) in ωB97M-V, 0.85 (25%) in ωB97M(2) and 0.32 (9.4%) in CCSD(T). On the 3 that burn ligands, the mean absolute error was 1.68 eV (2.7% of the mean size) in ωB97M-V, 1.68 (2.7%) in ωB97M(2) and 0.32 (2.1%) in CCSD(T) (on the 1 that gave a value). No scored case had Rh or Ir.", "enthalpy_at_25_°C_eV": {"CCSD(T)": -67.69, "ωB97M-V": -66.78, "ωB97M(2)": -66.44}}}, "doses": [{"dose": "Ru(MeCp)2", "sum": "Ru(MeCp)2(g) → Ru(s) + 2 CCHCHCHC* + 1/2 CCHCHC* + 7/2 H2(g)", "steps": [{"step": "Ru(MeCp)2(g) → Ru(MeCp)2*", "rev-vdW-DF2": [-1.3, 0.0, 3.7, 3.7, 3.6], "r²SCAN+rVV10": [-1.64, 0.0, 3.7, 3.7, 3.6], "optB88-vdW": [-1.27, 0.0, 3.7, 3.7, 3.6], "RPBE": [0.49, 0.49, -5.9, -4.9, -4.1]}, {"step": "Ru(MeCp)2* → Ru(cyclo[C(CH2)CHCHCHCH])(MeCp)* + H*", "rev-vdW-DF2": [-1.96, 0.43, 9.8, 10.5, 10.9], "r²SCAN+rVV10": [-2.13, 0.41, 10.1, 10.7, 11.1], "optB88-vdW": [-1.8, 0.55, 8.6, 9.5, 10.1], "RPBE": [-0.96, 0.7, 7.0, 8.1, 8.9], "bonds_at_the_saddle": "C–H 1.44 Å", "log10_prefactor": 14.3}, {"step": "Ru(cyclo[C(CH2)CHCHCHCH])(MeCp)* → Ru(MeCp)* + cyclo[C(CH2)CHCHCHCH]*", "rev-vdW-DF2": [0.05, 12.6, 12.7, 12.8], "r²SCAN+rVV10": [-0.92, 0.05, 12.6, 12.7, 12.8], "optB88-vdW": [-0.96, 0.0, 13.0, 13.1, 13.1], "RPBE": [-1.08, 0.11, 12.0, 12.2, 12.4], "bonds_at_the_saddle": "Ru–C 2.47 Å", "log10_prefactor": 13.2}, {"step": "Ru(MeCp)* → Ru(cyclo[C(CH2)CHCHCHCH])* + H*", "rev-vdW-DF2": [-0.07, 0.76, 5.6, 6.7, 7.6], "r²SCAN+rVV10": [-0.21, 0.75, 5.7, 6.8, 7.6], "optB88-vdW": [0.14, 0.87, 4.4, 5.8, 6.7], "RPBE": [0.47, 1.12, 1.8, 3.6, 4.9], "bonds_at_the_saddle": "C–H 1.58 Å", "log10_prefactor": 13.4}, {"step": "Ru(cyclo[C(CH2)CHCHCHCH])* → Ru* + cyclo[C(CH2)CHCHCHCH]*", "note": "Its top is the highest of several saddles.", "rev-vdW-DF2": [-0.51, 0.46, 8.4, 9.2, 9.7], "r²SCAN+rVV10": [-0.44, 0.58, 7.1, 8.1, 8.8], "optB88-vdW": [-0.52, 0.46, 8.4, 9.2, 9.7], "RPBE": [-0.16, 0.91, 3.7, 5.3, 6.4], "bonds_at_the_saddle": "Ru–C 2.29 Å", "log10_prefactor": 13.3}, {"step": "cyclo[C(CH2)CHCHCHCH]* → cyclo[C(CH)CHCHCHCH]* + H*", "times": "2", "rev-vdW-DF2": [0.16, 0.71, 6.9, 7.9, 8.7], "r²SCAN+rVV10": [0.09, 0.68, 7.2, 8.3, 9.0], "optB88-vdW": [0.31, 0.84, 5.5, 6.8, 7.7], "RPBE": [0.31, 0.84, 5.5, 6.8, 7.7], "bonds_at_the_saddle": "C–H 1.62 Å", "log10_prefactor": 14.2}, {"step": "cyclo[C(CH)CHCHCHCH]* → cyclo[C(C)CHCHCHCH]* + H*", "times": "2", "rev-vdW-DF2": [-0.27, 0.37, 10.2, 10.8, 11.1], "r²SCAN+rVV10": [-0.32, 0.36, 10.3, 10.8, 11.2], "optB88-vdW": [-0.22, 0.42, 9.7, 10.3, 10.8], "RPBE": [-0.23, 0.4, 9.9, 10.5, 10.9], "bonds_at_the_saddle": "C–H 1.60 Å", "log10_prefactor": 14.0}, {"step": "cyclo[C(C)CHCHCHCH]* → cyclo[C(C)CCHCHCH]* + H*", "times": "2", "rev-vdW-DF2": [0.26, 0.84, 5.8, 7.1, 8.0], "r²SCAN+rVV10": [0.22, 0.84, 5.8, 7.1, 8.1], "optB88-vdW": [0.33, 0.91, 5.1, 6.5, 7.5], "RPBE": [0.34, 0.91, 5.0, 6.5, 7.5], "bonds_at_the_saddle": "C–H 1.65 Å", "log10_prefactor": 14.5}, {"step": "cyclo[C(C)CCHCHCH]* → CCHCHCHCC*", "times": "2", "rev-vdW-DF2": [-0.43, 0.79, 5.7, 7.2, 8.3], "r²SCAN+rVV10": [-0.51, 0.86, 5.1, 6.7, 7.8], "optB88-vdW": [-0.42, 0.69, 6.8, 8.1, 9.0], "RPBE": [-0.47, 0.46, 9.3, 10.2, 10.8], "bonds_at_the_saddle": "C–C 1.97 Å", "log10_prefactor": 14.2}, {"step": "CCHCHCHCC* → CCHCHCHC* + C*", "times": "2", "rev-vdW-DF2": [-0.71, 0.91, 3.8, 5.5, 6.6], "r²SCAN+rVV10": [-0.85, 1.0, 2.9, 4.7, 6.0], "optB88-vdW": [-0.72, 0.81, 4.9, 6.4, 7.4], "RPBE": [-0.7, 0.65, 6.6, 7.8, 8.6], "bonds_at_the_saddle": "C–C 2.04 Å", "log10_prefactor": 13.5}, {"step": "C* + H* → CH*", "times": "1/2", "rev-vdW-DF2": [-0.05, 0.79, 4.9, 6.4, 7.5], "r²SCAN+rVV10": [0.04, 0.86, 4.2, 5.8, 7.0], "optB88-vdW": [-0.11, 0.79, 5.0, 6.4, 7.5], "RPBE": [-0.12, 0.78, 5.1, 6.6, 7.6], "bonds_at_the_saddle": "C–H 1.62 Å", "log10_prefactor": 13.4}, {"step": "CH* + C* → CHC*", "times": "1/2", "rev-vdW-DF2": [0.3, 1.35, -1.4, 1.1, 2.9], "r²SCAN+rVV10": [0.41, 1.48, -2.8, 0.0, 1.9], "optB88-vdW": [0.32, 1.36, -1.5, 1.1, 2.8], "RPBE": [0.26, 1.31, -0.9, 1.5, 3.2], "bonds_at_the_saddle": "C–C 2.12 Å", "log10_prefactor": 13.0}, {"step": "CHC* + C* → CCHC*", "times": "1/2", "rev-vdW-DF2": [0.33, 1.23, 0.0, 2.3, 3.9], "r²SCAN+rVV10": [0.47, 1.34, -1.1, 1.4, 3.1], "optB88-vdW": [0.3, 1.25, -0.1, 2.2, 3.8], "RPBE": [0.27, 1.23, 0.1, 2.3, 3.9], "bonds_at_the_saddle": "C–C 1.90 Å", "log10_prefactor": 13.1}, {"step": "CCHC* + H* → CHCHC*", "times": "1/2", "rev-vdW-DF2": [-0.09, 0.56, 7.3, 8.3, 9.1], "r²SCAN+rVV10": [-0.06, 0.6, 6.9, 8.0, 8.8], "optB88-vdW": [-0.17, 0.56, 7.3, 8.4, 9.1], "RPBE": [-0.14, 0.56, 7.3, 8.4, 9.1], "bonds_at_the_saddle": "C–H 1.67 Å", "log10_prefactor": 13.3}, {"step": "CHCHC* + C* → CCHCHC*", "times": "1/2", "rev-vdW-DF2": [-0.28, 1.02, 2.0, 3.9, 5.3], "r²SCAN+rVV10": [-0.14, 1.16, 0.5, 2.7, 4.2], "optB88-vdW": [-0.3, 1.04, 1.8, 3.8, 5.1], "RPBE": [-0.34, 1.01, 2.1, 4.0, 5.4], "bonds_at_the_saddle": "C–C 2.00 Å", "log10_prefactor": 12.9}, {"step": "2 H* → H2*, with no saddle by assumption", "times": "7/2", "note": "Many starts of H2* fell apart as they relaxed on the learned potential PET-MAD, so the simulation lets it split and rejoin with no saddle, beside any path that has one. DFT didn't test that.", "reaction_energy_eV": {"rev-vdW-DF2": 0.71, "r²SCAN+rVV10": 0.77, "optB88-vdW": 0.67, "RPBE": 0.66}}, {"step": "H2* → H2(g)", "times": "7/2", "rev-vdW-DF2": [0.52, 0.52, 9.1, 9.9, 10.5], "r²SCAN+rVV10": [0.69, 0.69, 7.3, 8.5, 9.3], "optB88-vdW": [0.44, 0.44, 9.9, 10.6, 11.1], "RPBE": [0.28, 0.28, 11.6, 12.0, 12.3], "log10_prefactor": 14.5}, {"step": "Ru* → Ru(s)", "reaction_energy_eV": {"rev-vdW-DF2": -1.34, "r²SCAN+rVV10": -1.37, "optB88-vdW": -1.26, "RPBE": -1.24}}]}, {"dose": "O2", "sum": "2 CCHCHCHC* + 1/2 CCHCHC* + 31/2 O2(g) → 12 CO2(g) + 7/2 H2(g) + 7 O*", "steps": [{"step": "CCHCHCHC* → CCHCCHC* + H*", "times": "2", "rev-vdW-DF2": [0.57, 1.16, 2.6, 4.5, 5.8], "r²SCAN+rVV10": [0.56, 1.18, 2.4, 4.2, 5.6], "optB88-vdW": [0.7, 1.29, 1.2, 3.3, 4.8], "RPBE": [0.69, 1.28, 1.4, 3.4, 4.9], "bonds_at_the_saddle": "C–H 1.55 Å", "log10_prefactor": 14.6}, {"step": "CCHCCHC* → CCHC* + CHC*", "times": "2", "rev-vdW-DF2": [0.12, 1.18, 1.5, 3.7, 5.2], "r²SCAN+rVV10": [0.03, 1.19, 1.4, 3.6, 5.1], "optB88-vdW": [0.18, 1.19, 1.4, 3.5, 5.0], "RPBE": [0.13, 1.2, 1.3, 3.5, 5.0], "bonds_at_the_saddle": "C–C 2.12 Å", "log10_prefactor": 14.0}, {"step": "CCHCHC* → CHCHC* + C*", "times": "1/2", "rev-vdW-DF2": [0.28, 1.3, -0.4, 1.9, 3.6], "r²SCAN+rVV10": [0.14, 1.3, -0.4, 2.0, 3.6], "optB88-vdW": [0.3, 1.33, -0.7, 1.7, 3.4], "RPBE": [0.34, 1.35, -1.0, 1.5, 3.2], "bonds_at_the_saddle": "C–C 2.00 Å", "log10_prefactor": 13.4}, {"step": "CHCHC* → CCHC* + H*", "times": "1/2", "rev-vdW-DF2": [0.09, 0.65, 7.6, 8.6, 9.3], "r²SCAN+rVV10": [0.06, 0.66, 7.5, 8.5, 9.2], "optB88-vdW": [0.17, 0.73, 6.7, 7.9, 8.7], "RPBE": [0.14, 0.7, 7.0, 8.1, 8.9], "bonds_at_the_saddle": "C–H 1.67 Å", "log10_prefactor": 14.3}, {"step": "CCHC* → CHC* + C*", "times": "5/2", "rev-vdW-DF2": [-0.33, 0.91, 4.3, 5.9, 7.1], "r²SCAN+rVV10": [-0.47, 0.86, 4.7, 6.3, 7.4], "optB88-vdW": [-0.3, 0.95, 3.9, 5.6, 6.8], "RPBE": [-0.27, 0.96, 3.7, 5.5, 6.7], "bonds_at_the_saddle": "C–C 1.90 Å", "log10_prefactor": 13.9}, {"step": "O2(g) → O2*", "times": "31/2", "rev-vdW-DF2": [-1.0, 0.0, 5.2, 5.1, 5.1], "r²SCAN+rVV10": [-0.82, 0.0, 5.2, 5.1, 5.1], "optB88-vdW": [-1.02, 0.0, 5.2, 5.1, 5.1], "RPBE": [-0.36, 0.0, 5.2, 5.0, 4.7]}, {"step": "O2* → 2 O*, with no saddle by assumption", "times": "31/2", "note": "Many starts of O2* fell apart as they relaxed on the learned potential PET-MAD, so the simulation lets it split and rejoin with no saddle, beside any path that has one. DFT didn't test that.", "reaction_energy_eV": {"rev-vdW-DF2": -5.12, "r²SCAN+rVV10": -5.59, "optB88-vdW": -5.11, "RPBE": -4.73}}, {"step": "CHC* + O* → CHCO*", "times": "9/2", "rev-vdW-DF2": [0.84, 2.14, -9.6, -5.6, -2.8], "r²SCAN+rVV10": [0.98, 2.37, -12.0, -7.6, -4.5], "optB88-vdW": [0.85, 2.1, -9.2, -5.3, -2.5], "RPBE": [0.65, 2.05, -8.7, -4.9, -2.2], "bonds_at_the_saddle": "C–O 1.81 Å", "log10_prefactor": 13.2}, {"step": "CHCO* → CO* + CH*", "times": "9/2", "rev-vdW-DF2": [-0.89, 0.36, 10.0, 10.6, 11.1], "r²SCAN+rVV10": [-0.95, 0.43, 9.3, 10.1, 10.6], "optB88-vdW": [-0.99, 0.34, 10.2, 10.8, 11.3], "RPBE": [-1.11, 0.26, 11.1, 11.5, 11.9], "bonds_at_the_saddle": "C–C 1.74 Å", "log10_prefactor": 13.8}, {"step": "CH* → C* + H*", "times": "9/2", "rev-vdW-DF2": [0.05, 0.84, 5.2, 6.6, 7.6], "r²SCAN+rVV10": [-0.04, 0.82, 5.4, 6.8, 7.8], "optB88-vdW": [0.11, 0.9, 4.6, 6.1, 7.2], "RPBE": [0.12, 0.9, 4.7, 6.2, 7.2], "bonds_at_the_saddle": "C–H 1.62 Å", "log10_prefactor": 14.1}, {"step": "C* + O* → CO*", "times": "15/2", "rev-vdW-DF2": [0.25, 2.28, -10.4, -6.1, -3.2], "r²SCAN+rVV10": [0.44, 2.51, -12.7, -8.1, -4.8], "optB88-vdW": [0.18, 2.3, -10.6, -6.3, -3.3], "RPBE": [-0.21, 2.21, -9.6, -5.5, -2.6], "bonds_at_the_saddle": "C–O 1.77 Å", "log10_prefactor": 13.9}, {"step": "CO* + O* → CO2*", "times": "12", "rev-vdW-DF2": [1.39, 1.67, -4.9, -1.8, 0.4], "r²SCAN+rVV10": [1.45, 1.85, -6.7, -3.3, -0.9], "optB88-vdW": [1.46, 1.68, -5.0, -1.9, 0.3], "RPBE": [1.5, 1.68, -4.9, -1.8, 0.3], "bonds_at_the_saddle": "O–C 1.69 Å", "log10_prefactor": 12.9}, {"step": "CO2* → CO2(g)", "times": "12", "rev-vdW-DF2": [0.5, 0.5, 10.9, 11.8, 12.4], "r²SCAN+rVV10": [0.74, 0.74, 8.3, 9.7, 10.6], "optB88-vdW": [0.45, 0.45, 11.4, 12.2, 12.8], "RPBE": [-0.37, 0.0, 13.0, 13.1, 13.1], "log10_prefactor": 16.2}, {"step": "2 H* → H2*, with no saddle by assumption", "times": "7/2", "values": "as above"}, {"step": "H2* → H2(g)", "times": "7/2", "values": "as above"}]}, {"dose": "H2", "sum": "7 H2(g) + 7 O* → 7 H2O(g)", "steps": [{"step": "H2(g) → H2*", "times": "7", "rev-vdW-DF2": [-0.52, 0.0, 5.8, 5.7, 5.7], "r²SCAN+rVV10": [-0.69, 0.0, 5.8, 5.7, 5.7], "optB88-vdW": [-0.44, 0.0, 5.8, 5.7, 5.7], "RPBE": [-0.28, 0.0, 5.8, 5.7, 5.7]}, {"step": "H2* → 2 H*, with no saddle by assumption", "times": "7", "note": "Many starts of H2* fell apart as they relaxed on the learned potential PET-MAD, so the simulation lets it split and rejoin with no saddle, beside any path that has one. DFT didn't test that.", "reaction_energy_eV": {"rev-vdW-DF2": -0.71, "r²SCAN+rVV10": -0.77, "optB88-vdW": -0.67, "RPBE": -0.66}}, {"step": "H* + O* → OH*", "times": "14", "rev-vdW-DF2": [0.73, 1.64, -3.7, -0.7, 1.5], "r²SCAN+rVV10": [0.81, 1.77, -5.1, -1.8, 0.5], "optB88-vdW": [0.7, 1.64, -3.7, -0.7, 1.5], "RPBE": [0.67, 1.62, -3.5, -0.5, 1.6], "bonds_at_the_saddle": "O–H 1.33 Å", "log10_prefactor": 13.8}, {"step": "2 OH* → H2O* + O*", "times": "7", "rev-vdW-DF2": [-0.2, 0.33, 9.9, 10.3, 10.6], "r²SCAN+rVV10": [-0.18, 0.43, 8.9, 9.5, 10.0], "optB88-vdW": [-0.21, 0.33, 9.9, 10.4, 10.7], "RPBE": [-0.39, 0.18, 11.5, 11.7, 11.8], "bonds_at_the_saddle": "O–H 1.30 Å, H–O 1.16 Å", "log10_prefactor": 13.3}, {"step": "H2O* → H2O(g)", "times": "7", "rev-vdW-DF2": [0.61, 0.61, 9.0, 9.9, 10.6], "r²SCAN+rVV10": [0.74, 0.74, 7.6, 8.8, 9.6], "optB88-vdW": [0.61, 0.61, 9.0, 10.0, 10.6], "RPBE": [0.17, 0.17, 13.0, 13.1, 13.1], "log10_prefactor": 15.3}]}]}, "competing_reactions": {"fastest_steps_of_each_reactant_and_ligand": {"Ru(MeCp)2*": [{"step": "Ru(MeCp)2* → Ru(cyclo[C(CH2)CHCHCHCH])(MeCp)* + H*", "values": "as above"}, {"step": "Ru(MeCp)2* → Ru(MeCp)2(g)", "rev-vdW-DF2": [1.3, 1.3, 3.5, 5.9, 7.5], "r²SCAN+rVV10": [1.64, 1.64, -0.1, 2.9, 5.0], "optB88-vdW": [1.27, 1.27, 3.9, 6.2, 7.8], "RPBE": [-0.49, 0.0, 13.0, 13.1, 13.1], "log10_prefactor": 17.3}, {"step": "Ru(MeCp)2* + O* → Ru(MeCp)* + cyclo[C(CH3)(O)CHCHCHCH]*", "note": "Its top isn't a converged saddle, but is held where a learned potential's was.", "rev-vdW-DF2": [-0.83, 2.6, 4.4, 5.7], "r²SCAN+rVV10": [-0.84, 1.05, 1.3, 3.4, 4.8], "optB88-vdW": [-0.84, 0.74, 4.6, 6.1, 7.1], "RPBE": [-0.42, 0.53, 6.9, 8.0, 8.7], "log10_prefactor": 12.6}], "O2*": [{"step": "O2* → 2 O*", "note": "Its lowest proposed path had no saddle. Any further barrier is the height of a pose on that path over the lowest one.", "rev-vdW-DF2": [-5.12, 0.0, 13.0, 13.1, 13.1], "r²SCAN+rVV10": [-5.59, 0.0, 13.0, 13.1, 13.1], "optB88-vdW": [-5.11, 0.0, 13.0, 13.1, 13.1], "RPBE": [-4.73, 0.0, 13.0, 13.1, 13.1], "log10_prefactor": 13.1}, {"step": "O2* → O2(g)", "rev-vdW-DF2": [1.0, 1.0, 5.8, 7.5, 8.7], "r²SCAN+rVV10": [0.82, 0.82, 7.7, 9.1, 10.1], "optB88-vdW": [1.02, 1.02, 5.5, 7.3, 8.5], "RPBE": [0.36, 0.36, 12.6, 13.1, 13.1], "log10_prefactor": 16.3}], "H2*": [{"step": "H2* → 2 H*", "rev-vdW-DF2": [-0.71, 0.04, 13.0, 13.1, 13.1], "r²SCAN+rVV10": [-0.77, 0.02, 13.0, 13.1, 13.1], "optB88-vdW": [-0.67, 0.05, 13.0, 13.1, 13.1], "RPBE": [-0.66, 0.04, 13.0, 13.1, 13.1], "bonds_at_the_saddle": "H–H 1.18 Å", "log10_prefactor": 13.4}, {"step": "H2* → H2(g)", "values": "as above"}], "(MeCp)*": [{"step": "(MeCp)* → cyclo[C(CH2)CHCHCHCH]* + H*", "rev-vdW-DF2": [-0.59, 0.21, 11.7, 11.9, 12.0], "r²SCAN+rVV10": [-0.67, 0.18, 12.0, 12.1, 12.3], "optB88-vdW": [-0.52, 0.29, 10.8, 11.1, 11.4], "RPBE": [-0.42, 0.35, 10.2, 10.7, 11.0], "bonds_at_the_saddle": "C–H 1.46 Å", "log10_prefactor": 13.7}, {"step": "(MeCp)* + O* → cyclo[C(CH2)CHCHCHCH]* + OH*", "rev-vdW-DF2": [0.14, 1.25, 0.6, 2.7, 4.2], "r²SCAN+rVV10": [0.14, 1.34, -0.4, 1.9, 3.5], "optB88-vdW": [0.17, 1.32, -0.1, 2.1, 3.7], "RPBE": [0.25, 1.36, -0.6, 1.7, 3.3], "bonds_at_the_saddle": "C–H 1.38 Å, H–O 1.35 Å", "log10_prefactor": 13.7}]}, "the_precursor_alone": {"about": "One dose and purge of the precursor on the clean face at 400 °C, in rev-vdW-DF2's simulation.", "gases_given_off_less_taken_up_per_nm2": {"H2(g)": 5.3, "Ru(MeCp)2(g)": -1.5}, "left_on_each_nm2": {"CCHCHCHC*": 2.9, "CCHCHC*": 0.69, "CCHC*": 0.17}, "one_of_its_routes": "Ru(MeCp)2(g) → Ru(s) + 2 CCHCHCHC* + 1/2 CCHCHC* + 7/2 H2(g)", "steps": [{"step": "Ru(MeCp)2(g) → Ru(MeCp)2*", "values": "as above"}, {"step": "Ru(MeCp)2* → Ru(cyclo[C(CH2)CHCHCHCH])(MeCp)* + H*", "values": "as above"}, {"step": "Ru(cyclo[C(CH2)CHCHCHCH])(MeCp)* → Ru(MeCp)* + cyclo[C(CH2)CHCHCHCH]*", "values": "as above"}, {"step": "Ru(MeCp)* → Ru(cyclo[C(CH2)CHCHCHCH])* + H*", "values": "as above"}, {"step": "Ru(cyclo[C(CH2)CHCHCHCH])* → Ru* + cyclo[C(CH2)CHCHCHCH]*", "values": "as above"}, {"step": "cyclo[C(CH2)CHCHCHCH]* → cyclo[C(CH)CHCHCHCH]* + H*", "times": "2", "values": "as above"}, {"step": "cyclo[C(CH)CHCHCHCH]* → cyclo[C(C)CHCHCHCH]* + H*", "times": "2", "values": "as above"}, {"step": "cyclo[C(C)CHCHCHCH]* → cyclo[C(C)CCHCHCH]* + H*", "times": "2", "values": "as above"}, {"step": "cyclo[C(C)CCHCHCH]* → CCHCHCHCC*", "times": "2", "values": "as above"}, {"step": "CCHCHCHCC* → CCHCHCHC* + C*", "times": "2", "values": "as above"}, {"step": "C* + H* → CH*", "times": "1/2", "values": "as above"}, {"step": "CH* + C* → CHC*", "times": "1/2", "values": "as above"}, {"step": "CHC* + C* → CCHC*", "times": "1/2", "values": "as above"}, {"step": "CCHC* + H* → CHCHC*", "times": "1/2", "values": "as above"}, {"step": "CHCHC* + C* → CCHCHC*", "times": "1/2", "values": "as above"}, {"step": "2 H* → H2*, with no saddle by assumption", "times": "7/2", "values": "as above"}, {"step": "H2* → H2(g)", "times": "7/2", "values": "as above"}, {"step": "Ru* → Ru(s)", "values": "as above"}]}, "by_thermodynamics": {"about": "Each reactant's most favourable overall reaction by itself or with the film, whatever its rate, among the calculated solids and this network's gases, by rev-vdW-DF2's free energy at 300 °C.", "Ru(MeCp)2": {"reaction": "Ru(MeCp)2(g) → Ru(s) + 17/2 C(s) + 7/2 CH4(g)", "electronic energy, and free energy at 200, 300 and 400 °C with each gas at 1 bar, in eV": {"rev-vdW-DF2": [-4.5, -6.02, -6.3, -6.57], "r²SCAN+rVV10": [-4.58, -6.1, -6.38, -6.65], "optB88-vdW": [-4.69, -6.21, -6.49, -6.76], "RPBE": [-3.43, -4.95, -5.23, -5.5]}, "agreement": "The functionals agree on the sign at 300 °C, where they differ by up to 1.26 eV, or 21% of its mean size."}, "O2": {"reaction": "Ru(s) + O2(g) → RuO2(s)", "electronic energy, and free energy at 200, 300 and 400 °C with each gas at 1 bar, in eV": {"rev-vdW-DF2": [-3.52, -2.56, -2.37, -2.18], "r²SCAN+rVV10": [-3.73, -2.77, -2.58, -2.4], "optB88-vdW": [-3.79, -2.83, -2.64, -2.45], "RPBE": [-2.5, -1.54, -1.35, -1.16]}, "agreement": "The functionals agree on the sign at 300 °C, where they differ by up to 1.29 eV, or 58% of its mean size."}, "H2": "none"}, "decomposition_in_the_gas": {"method": "Single points in Gaussian bases in our DFT code, on PBE0-D3(BJ) structures, for the single steps that a search with the learned potential OrbMol-v2 found likeliest. Saddles have transition-state theory's rates, and bonds that break without one a ceiling, from rejoining at every collision. The rates are for 10 Pa of the vapour in 100 Pa of N2, and are forward ones alone, so less is lost where the products rejoin. Surfaces, chains and routes of several steps aren't counted, and can be far faster. Against 5 measured rates of silanes' and aluminium alkyls' eliminations at high pressure, the rates were off by a mean factor of 18.1 in ωB97M-V, 19.8 in PBE0-D3(BJ) and 86.0 in r²SCAN-D4. As free-energy barriers, in ωB97M-V, 8 differences between them of over 0.2 eV (0.68 on average) were 29% off, and 100% had the right sign. So ωB97M-V missed our pass mark (tenfold, with differences under 50% off and 85% right in sign). No transition metal's rate was checked, nor the slowing at low pressure. These rates aren't in the simulation.", "Ru(MeCp)2": {"fastest_at_400_°C": "Ru(MeCp)2 → Ru(cyclo[C(CH2)CHCHCHCH])(MeCp) + H", "log10 of a ceiling on the calculated channels' forward rate per second at 200, 300 and 400 °C": {"ωB97M-V": [-26.0, -18.5, -13.2], "PBE0-D3(BJ)": [-24.1, -16.9, -11.9], "r²SCAN-D4": [-22.9, -16.0, -11.0], "ωB97M(2)": [-25.9, -18.4, -13.2], "CCSD(T)": [-25.8, -18.4, -13.1]}}, "O2": {"fastest_at_400_°C": "O2 → 2 O", "log10 of a ceiling on the calculated channels' forward rate per second at 200, 300 and 400 °C": {"ωB97M-V": [-48.3, -38.7, -32.0], "PBE0-D3(BJ)": [-49.1, -39.4, -32.5], "r²SCAN-D4": [-51.4, -41.2, -34.1], "ωB97M(2)": [-47.9, -38.4, -31.7], "CCSD(T)": [-45.8, -36.6, -30.2]}}, "H2": {"fastest_at_400_°C": "H2 → 2 H", "log10 of a ceiling on the calculated channels' forward rate per second at 200, 300 and 400 °C": {"ωB97M-V": [-39.8, -31.6, -25.8], "PBE0-D3(BJ)": [-38.0, -30.1, -24.5], "r²SCAN-D4": [-39.4, -31.3, -25.6], "ωB97M(2)": [-39.8, -31.6, -25.8], "CCSD(T)": [-40.2, -31.9, -26.1]}}}}, "simulated_growth": {"about": "Simulated every 25 °C. Growth is the metal's atoms a nm² in the last cycle, and counts from 0.15. It's unlimited, as in chemical vapour deposition, if it's over 30 or if a dose of the precursor by itself still deposits over a quarter as much after 200 to 1,900 s of it, on the shared steps, which lack any traps or routes that this cycle's add. That deposit may then still be changing, by tenfold or more. What one reactant deposits otherwise is named at about that share, and etching is a net loss of the metal. Such rates assume an endless supply of gas. Self-limited growth needn't be saturated, since the cycle may clear the residues that stop a reactant by itself. A window is where growth is self-limited, the metal's share of the deposit is within 9 at.% of the film's, the precursor doesn't go on depositing with its residues, and no foreign solid is named. One is named only if it's favoured at the end of every dose (in unlimited growth, of the precursor's), among the elements and the incomplete set of compounds, nearly all binary, that were calculated. The face also has to hold over one atom a nm² of each of its foreign elements, even if only in whole ligands, so a solid may be favoured within a window too. Of several, the one that gains most for each of its atoms is named, though another may be more stable. All four functionals put every checked deposition from a halide, a carbonyl or RuO4 too far uphill, by about half of its enthalpy's mean size, so a lack of growth, or etching, may be false even where they agree.", "doubt": "The precursor's carbon has no sink in the model's main runs, so any that stays shuts the face, and limits the growth by assumption. A lack of deposition by the precursor alone, or a window's upper end, is therefore no sign that it's stable. In the other limit, if its carbon can also become graphite with no barrier, which may be too easy, the precursor alone first goes on depositing at 375 °C in rev-vdW-DF2. Only bare C atoms and chains become graphite, so any other fragments can jam the face, and delay that by over 100 K. RuO2 leaves as fast as its vapour pressure in the model allows at 500 °C in RPBE. That rate is an upper bound, and the pressure can be several powers of ten off, so any etching, onset or end of growth there is unsure. Up to 400 °C the film is etched as RuO4 in only some functionals (350 to 400 °C in RPBE), so that may be their error. Whether rev-vdW-DF2 has a window rests on which adsorbates are assumed to crowd each other.", "rev-vdW-DF2": {"outcomes": {"50 to 125 °C": "no growth of Ru, with solid RuO2 favoured", "150 to 175 °C": "no growth of Ru", "200 to 650 °C": "self-limited growth"}, "°C": [100, 150, 200, 250, 300, 350, 400], "Ru in a cycle": [0, 0, 0.85, 1.5, 1.5, 1.5, 1.4], "Ru from the precursor alone, with no sink for its carbon": [0, 0, 0, 0, 0, 0, 0], "Ru from the precursor alone, if its residues can form solids, and its carbon graphite, with no barrier": [0, 0, 0, 0, 0, 0, 1.8], "C left in broken ligands by its first dose": [16, 17, 18, 18, 18, 18, 18], "at_175_°C_where_the_cycles_give_no_growth": {"left_on_each_nm2": {"O*": 8.6, "CCHCHCHC*": 3.1, "C*": 0.49, "H*": 0.1}, "most_limiting_step": "CCHCCHC* → CCHC* + CHC*, in the dose and purge of O2. Its barrier on the bare face is 1.18 eV. Made ten times faster both ways, it raises the growth a few cycles later from 0.14 to 0.47, the most of 31 tried that pile up no residue. Over the last 20 of 200 more cycles the mean growth is 0.47 with that haste, and 0.14 without."}}, "r²SCAN+rVV10": {"outcomes": {"50 to 175 °C": "no growth of Ru, with solid RuO2 favoured", "200 °C": "no growth of Ru", "225 to 650 °C": "self-limited growth"}, "°C": [100, 150, 200, 250, 300, 350, 400], "Ru in a cycle": [0, 0, 0.12, 1.5, 1.5, 1.5, 1.5], "Ru from the precursor alone, with no sink for its carbon": [0, 0, 0, 0, 0, 0, 0], "Ru from the precursor alone, if its residues can form solids, and its carbon graphite, with no barrier": [0, 0.013, 0, 0, 0, 0, 0], "C left in broken ligands by its first dose": [18, 18, 17, 18, 18, 18, 18], "at_200_°C_where_the_cycles_give_no_growth": {"left_on_each_nm2": {"O*": 9.8, "CCHCHCHC*": 3.2, "H*": 1.5, "C*": 0.36}, "most_limiting_step": "CCHCCHC* → CCHC* + CHC*, in the dose and purge of O2. Its barrier on the bare face is 1.19 eV. Made ten times faster both ways, it raises the growth a few cycles later from 0.12 to 0.62, the most of 31 tried that pile up no residue. Over the last 20 of 200 more cycles the mean growth is 0.62 with that haste, and 0.12 without."}}, "optB88-vdW": {"outcomes": {"50 to 150 °C": "no growth of Ru, with solid RuO2 favoured", "175 °C": "no growth of Ru", "200 to 625 °C": "self-limited growth", "650 °C": "no growth of Ru"}, "°C": [100, 150, 200, 250, 300, 350, 400], "Ru in a cycle": [0, 0, 0.24, 1.5, 1.5, 1.4, 1.3], "Ru from the precursor alone, with no sink for its carbon": [0, 0, 0, 0, 0, 0, 0], "Ru from the precursor alone, if its residues can form solids, and its carbon graphite, with no barrier": [0, 0, 0, 0, 0, 0, 2.2], "C left in broken ligands by its first dose": [16, 16, 17, 18, 18, 18, 17], "at_175_°C_where_the_cycles_give_no_growth": {"left_on_each_nm2": {"O*": 10, "CCHCHCHC*": 3.5, "C*": 0.12}, "most_limiting_step": "CCHCCHC* → CCHC* + CHC*, in the dose and purge of O2. Its barrier on the bare face is 1.19 eV. Made ten times faster both ways, it raises the growth a few cycles later from 0.037 to 0.14, the most of 30 tried that pile up no residue. Over the last 20 of 200 more cycles the mean growth is 0.14 with that haste, and 0.037 without."}}, "RPBE": {"outcomes": {"50 to 150 °C": "no growth of Ru, with solid RuO2 favoured", "175 to 325 °C": "no growth of Ru", "350 to 650 °C": "etching"}, "°C": [100, 150, 200, 250, 300, 350, 400], "Ru in a cycle": [0, 0, 0, 0, 0, -0.17, -1.1], "Ru from the precursor alone, with no sink for its carbon": [0, 0, 0, 0, 0, 0, 0], "Ru from the precursor alone, if its residues can form solids, and its carbon graphite, with no barrier": [0, 0, 0, 0, 0, 0, 0], "C left in broken ligands by its first dose": [0, 0, 0, 0, 0, 0, 0], "at_325_°C_where_the_cycles_give_no_growth": {"left_on_each_nm2": {"O*": 3.6}}}, "rev-vdW-DF2, if every adsorbate crowds every other": {"50 to 175 °C": "no growth of Ru, with solid RuO2 favoured", "200 to 250 °C": "no growth of Ru", "275 to 425 °C": "no growth of Ru, with solid C favoured", "450 to 500 °C": "self-limited growth, with solid C favoured", "525 to 650 °C": "self-limited growth"}}, "one_simulated_cycle": {"about": "Cycle 3 of rev-vdW-DF2's simulation at 300 °C, on each nm². Only the largest amounts are given.", "doses": [{"dose": "Ru(MeCp)2", "gases_given_off_less_taken_up": {"H2(g)": 5.6, "Ru(MeCp)2(g)": -1.5}, "left_after_its_purge": {"O*": 3.7, "CCHCHCHC*": 1.9, "CCHCHC*": 1.1, "CCHCCHC*": 0.71}}, {"dose": "O2", "gases_given_off_less_taken_up": {"O2(g)": -24, "CO2(g)": 18, "H2(g)": 4.4, "H2O(g)": 0.33}, "left_after_its_purge": {"O*": 16}}, {"dose": "H2", "gases_given_off_less_taken_up": {"H2(g)": -12, "H2O(g)": 12}, "left_after_its_purge": {"O*": 3.7}}]}, "simulated_window_up_to_400_°C": {"rev-vdW-DF2": "200 to 400 °C", "r²SCAN+rVV10": "225 to 400 °C", "optB88-vdW": "200 to 400 °C", "RPBE": "none", "agreement": "The functionals disagree on whether there is one.", "rev-vdW-DF2, if every adsorbate crowds every other": "none", "what the precursor's own deposition leaves of each window if its carbon can also become graphite with no barrier": {"rev-vdW-DF2": "200 to 350 °C", "r²SCAN+rVV10": "225 to 400 °C", "optB88-vdW": "200 to 350 °C"}, "caveat": "Within rev-vdW-DF2's window, a long dose of the precursor by itself favours solid C. It might go on decomposing on that solid, which the model can't show, so a real window may end far lower.", "solids_within_a_cycle": "At 300 °C rev-vdW-DF2 favours solid C after Ru(MeCp)2, by 0.68 eV an atom; and RuO2 after O2, by 0.68 eV an atom. The model keeps such atoms on top, for another dose to remove, so a real film may be less pure, or that solid."}}